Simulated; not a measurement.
{"formula": "In2AlN3", "space_group": "Cmc2_1", "property": "point defect", "of": {"defect": "Sn on In's site"}, "method": {"name": "DD-RSH-CAM supercell at one k-point, with the atoms held where r²SCAN left them after a search in PBEsol, and corrected for its size", "program": "VASP 6.6.1, with our DFT code for the band gap and the permittivities, and pydefect 0.10.1 for the correction", "known_error": "Seventeen donors' levels were 0.19 eV from measured ones on average, but the six deeper than 0.1 eV were 0.4 off and the worst 1.7."}, "notes": ["Charges from +1 to −1 were calculated, in a supercell of 72 atoms whose images lie 10.2 Å apart. There, at one mean-value k-point, away from Γ, VASP relaxed ten defect structures with PBEsol, and then, with r²SCAN, the best at each charge that the defect held. A relaxation stops, often at its first step in the second functional, once it is predicted to gain under 4 meV more in the first or 8 meV in the second, and that gain is counted. One that runs out of steps may have up to 50 meV left. The size correction (after Kumagai and Oba) uses a static permittivity of 10.5 to 12.1 by axis.", "Only the nearest neighbours are listed, so longer bonds may be left out.", "A shallow level's depth isn't the hybrid's own, since the model takes its mass and permittivity from the study in r²SCAN.", "The remaining notes are on the crystal's structure and ground state.", "The gap in r²SCAN is typically 20 to 30% too narrow, by our tests."], "caution": "Some of these results are doubtful; see the notes after them.", "values": {"host_band_gap_eV": 2.32, "stable_charges": [1, 0], "transition_levels": [{"charges": "+1/0", "above_valence_band_eV": 2.3, "below_conduction_band_eV": 0.02, "kind": "shallow donor"}]}, "structure": {"cell": {"a": 10.206, "b": 5.874, "c": 5.442}, "sites": [["In", "8b", 0.1619, 0.1736, 0], ["Al", "4a", 0, 0.341, 0.4976], ["N", "4a", 0, 0.3681, 0.1487], ["N", "8b", 0.1512, 0.1817, 0.601]], "relaxed_in": "r²SCAN", "starting_structure": "a calculated one from the Alexandria database"}, "ground_state": {"method": "r²SCAN", "program": "our DFT code", "energy_above_hull_meV_per_atom": 12, "magnetic_order": "none"}, "notes_on_the_results": {"notes": ["VASP then ran DD-RSH-CAM on two of the defect's structures and on the perfect cell, with the atoms held. Those are the states that were stable in r²SCAN or might become so, and the hybrid hasn't tested any other charge. The valence-band top is the perfect cell's highest level, moved by r²SCAN's step from its k-point to the true top, and the gap of 2.3 eV is DD-RSH-CAM's by our DFT code. DD-RSH-CAM's share of exact exchange falls from 100% at short range to 16% at long range, which is the inverse of the crystal's electronic permittivity, and is half way between at 0.4 Å.", "As the Fermi level rises through the gap, the defect's charge goes from +1 to 0. (+1/0) is shallow: no deeper state of its electron was found, and a hydrogen-like model with a calculated band mass of 0.17 free-electron masses binds it by roughly 0.019 eV. No negative state was found to be stable in the gap.", "Counting from the valence-band top, the study from r²SCAN's energies, in HSE06's gap of 2.1 eV, has (+1/0) shallow, about 0.019 eV from the conduction-band bottom by a hydrogen-like model.", "At a charge of +1, it has 4 N at 2.09 Å, where In had 4 N at 2.17 Å.", "In DD-RSH-CAM some of the charge is in a band at a charge of 0, so that state is left out.", "At a charge of −1 the extra electrons spread widely from each of the search's usual starting structures that settled in PBEsol, whose conduction band lies too low. So four distorted starting structures were relaxed again at a k-point where that band lies 0.84 eV higher. None gave a settled structure with those electrons localised in the gap. A DX centre isn't ruled out.", "These further numbers aren't settled. A state at a charge of 0 isn't counted, since some of the charge is in a band. If it is counted, then by DD-RSH-CAM's own states, at +1 and 0, (+1/0) lies 0.59 eV inside the conduction band. The energy of so spread an electron depends on the cell. At its one k-point, the perfect crystal's lowest empty level lies 1.13 eV above the conduction-band bottom, and the electron gains up to 0.30 eV by exchange with itself."]}, "run_times": {"this_property": ["Our DFT code, r²SCAN DFPT permittivity and Born charges with their ground state (12 atoms, 144 k-points, 576-point k-mesh for the density and further k-points of its own for the field's response): 1.9 min on 16 vCPUs (AMD EPYC).", "Our DFT code, RPA@r²SCAN dielectric matrix at one q-point with its ground state (12 atoms, 4 k-points, 680 empty bands, 150 eV screening cutoff): 12 s on 16 vCPUs (AMD EPYC).", "Our DFT code, DD-RSH-CAM single point (12 atoms, 90 k-points): 27 s on 16 vCPUs (AMD EPYC).", "Our DFT code, DD-RSH-CAM's screened stand-in single point with band energies (12 atoms, 90 k-points, bands at 1 k-point): 76 s on 16 vCPUs (Intel Xeon).", "Our DFT code, r²SCAN single point (12 atoms, 72 k-points): 8 s on 4 vCPUs (Intel Xeon Platinum 8259CL).", "Our DFT code, HSE06 single point with band energies (12 atoms, 90 k-points, bands at 1 k-point): 50 s on 16 vCPUs (AMD EPYC).", "Our DFT code, r²SCAN single point with band energies (12 atoms, 150 k-points, bands at 4 k-points): 12 s on 4 vCPUs (AMD EPYC).", "Our DFT code, r²SCAN DFPT Γ-point phonons, permittivity and Born charges with their ground state (12 atoms, 144 k-points, 576-point k-mesh for the density and further k-points of its own for the field's response): 8.1 min on 4 vCPUs (Intel Xeon 6975P-C).", "pydefect, finite-size charge corrections, 10 runs: 2 to 3 s each on 4 vCPUs, summing to 21 s.", "Its runs, timed or not, include those on the perfect crystal, and the semilocal search for the defect's structures."]}}